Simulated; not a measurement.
{"formula": "TaMnB3", "space_group": "Cmcm", "property": "magnetic moments under pressure", "method": {"name": "r²SCAN, from cells of slightly less and more volume with the shape and atoms relaxed, at 0 K", "program": "dft", "known_error": "In our tests of r²SCAN on three strongly magnetic metals, the net moment's fall with pressure was within 12% of the measured one in two of them, but three times too small in YFe₂, and in 29 crystals whose d ln m/d ln V was 1 or more, another meta-GGA found no magnetic order in half, and typically differed by a factor of two in the rest."}, "notes": ["The values leave out spin–orbit coupling.", "The remaining notes are on the crystal's structure and ground state.", "r²SCAN can give a metal moments that are too large, or that the real one lacks, and can choose the wrong order."], "structure": {"cell": {"a": 3.197, "b": 18.258, "c": 3.049}, "sites": [["Ta", "4c", 0, 0.0739, 0.25], ["Mn", "4c", 0, 0.7943, 0.25], ["B", "4c", 0, 0.3749, 0.25], ["B", "4c", 0, 0.4752, 0.25], ["B", "4c", 0, 0.677, 0.25]], "relaxed_in": "r²SCAN", "starting_structure": "a calculated one from the Open Quantum Materials Database"}, "values": {"log_moment_slope_with_log_volume": 2.08, "hydrostatic_bulk_modulus_GPa": 265}, "ground_state": {"method": "r²SCAN", "program": "dft", "energy_above_hull_meV_per_atom": 16, "magnetic_order": "antiferromagnetic"}, "notes_on_the_results": {"notes": ["With 2% less and more volume (steps of 0.02 in ln V), and the shape and atoms relaxed, in the same magnetic order, the pressure changes by +5.53 and −5.08 GPa, which is a bulk modulus of 265 GPa. Each 1% of volume changes a by 0.39%, b by 0.35% and c by 0.27%.", "The integral of the spin density's size, which is 0.55 μB per atom, changes by −4.32% when squeezed and by +4.01% when stretched, so d ln m/d ln V is 2.08."]}, "run_times": {"this_property": ["r²SCAN relaxation in a fixed cell, 6 runs (20 atoms, 484 k-points, spin-polarised): from 18 s (3 steps) to 35 s (4 steps) on 16 vCPUs (AMD EPYC), summing to 2.9 min."]}}